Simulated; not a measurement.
{"formula": "Tl2(HF2)F", "space_group": "Immm", "property": "spin–orbit splittings at the band edges", "method": {"name": "r²SCAN with spin–orbit coupling", "program": "dft", "known_error": "In our tests on 11 semiconductors with no atom heavier than tellurium, r²SCAN's split-off energies were typically 5% under the measured ones (in Carrier and Wei, arXiv:cond-mat/0403409), while its gaps are usually too narrow, and its spin splittings have had only one test against measurement (Sakano et al., arXiv:1205.3005)."}, "notes": ["The bands, and so the gap, were made self-consistent with spin–orbit coupling, with no atom moved.", "The crystal has an inversion, which with time reversal keeps every level twofold, so no band's spins are split.", "Coordinates of k are in the reciprocal axes of the conventional cell.", "The remaining notes are on the crystal's structure and ground state.", "Without spin–orbit coupling, the gap in r²SCAN+rVV10 of a halide of Tl or Pb is typically about 10% too narrow.", "With spin–orbit coupling a gap in r²SCAN+rVV10 is usually too narrow, so it needn't be nearer the real one than the gap without."], "structure": {"cell": {"a": 4.251, "b": 7.337, "c": 13.845}, "sites": [["Tl", "4g", 0, 0.2345, 0], ["Tl", "4i", 0, 0, 0.2792], ["H", "4j", 0.5, 0, 0.1327], ["F", "4j", 0.5, 0, 0.3868], ["F", "8l", 0, 0.3447, 0.3662]], "relaxed_in": "r²SCAN+rVV10", "starting_structure": "a calculated one from the Alexandria database"}, "values": {"r²SCAN_gap_without_the_coupling_eV": 3.4, "r²SCAN_gap_with_the_coupling_eV": 3.22, "valence_top_at": "near k = (0.51, 0, 0.01)", "conduction_bottom_at": "near k = (0, 0, 0.21)", "valence_spin_splitting_meV": 0, "valence_spin_splitting_coefficient_α_eV_Å": 0, "conduction_spin_splitting_meV": 0, "conduction_spin_splitting_coefficient_α_eV_Å": 0}, "ground_state": {"method": "r²SCAN+rVV10", "program": "dft", "energy_above_hull_meV_per_atom": 30, "magnetic_order": "none"}, "notes_on_the_results": {"notes": ["Without the coupling, neither edge is a threefold level that lies clear of the other bands, so no split-off energy is given.", "The remaining notes are on the crystal's structure and ground state.", "The crystal's relaxation began in space group C2/m with 12 atoms in the primitive cell, and ended within 0.03 Å of the higher symmetry of space group Immm."]}, "run_times": {"this_property": ["r²SCAN single point, 2 runs (12 atoms): 7 s (45 k-points) and 18 s (192 k-points) on 4 vCPUs (Intel Xeon).", "r²SCAN single point with band energies (12 atoms, 45 k-points, bands at 108 k-points): 7 s on 16 vCPUs (AMD EPYC).", "r²SCAN single point with band energies, 2 runs (12 atoms, 45 k-points): 19 s (bands at 56 k-points) and 25 s (bands at 44 k-points) on 4 vCPUs (Intel Xeon).", "r²SCAN+SOC single point with band energies (12 atoms, 45 k-points, with a search for the band edges over many further k-points): 15 s on 16 vCPUs (AMD EPYC).", "Together these used 10 vCPU-minutes."]}}